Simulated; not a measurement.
{"material": "amorphous SiO₂/largely crystalline HfO₂ with an oxide layer of 75% Sc and 25% Ag", "family": "dipole layers between amorphous silica and largely crystalline hafnia", "design": {"dopant": "Sc", "codopant": "Ag", "share": 25}, "added_cations_1e14_per_cm2": {"Ag": 1.81, "Sc": 5.44}, "method": "Learned potentials made this structure. NEP89 quenched the two films, and PET-MAD relaxed them, and then, with every mass set to 25 u, melted the middle of the stack at 5000 K, held it at 3200 K for 4.5 ps, cooled it to 1400 K in 9 ps and then to 100 K, and relaxed it. r²SCAN at 500 eV (PAW, Γ point, dipole correction) then relaxed it for up to 12 steps, towards 0.12 eV/Å. Atoms tagged 0 stayed where the potentials put them, and those tagged 2 moved as one body. The undoped stacks' and crystalline oxides' values were calculated beforehand in the DFT code, with the same PAW files. A threshold shift is the vacuum step of a blank, which is the same stack with a layer of HfO₂, less this stack's.", "check_against_measurements": "This method missed its check: for six elements, differences between mean shifts were 0.32 V off, where 0.25 was allowed and predicting no change gives 0.44. That supports a large change's direction, and not its size. The other quantities are unchecked. No measured shift was compared for Ag. Measured with Sc alone, in other stacks: −0.05 V for a whole film of its oxide, with fixed charge taken out (Adachi et al., ECS Transactions 11(4), 157, 2007).", "limits": "There is no silicon channel, gate metal or fixed charge, and the layer was put at the interface by hand. The potentials have no explicit long-range electrostatics. PET-MAD's energies favour large dipoles more than r²SCAN's do, so it probably exaggerates differences between layers. The slab's free faces can set its gap. The melt's height is fixed by an assumed volume for each oxide, which the added thickness mostly repeats.", "note": "This is one small glass. Its step scatters from glass to glass by 0.6 to 1.2 V, depending on the layer, so only the mean of many is a prediction. A state's shares are as the DFT code divides it among the atoms, and another division would give other shares.", "zero_of_the_shifts": "The blank only adds HfO₂ to HfO₂, which should shift nothing, yet its vacuum step lies 0.26 ± 0.05 V from that of the stack with no layer, for an unknown cause. So the zero of these shifts is unsure by about that much, and those from the blank were mostly more negative than the measured ones.", "threshold_shift_of_all_cells_V": {"mean": -0.388, "standard_error": 0.074, "cells": 125, "mean_from_the_stack_with_no_layer": -0.122}, "r2SCAN": {"vacuum_step_hafnia_less_silica_eV": -1.295, "slab_gap_eV": 3.171, "highest_filled_state_shares": {"Si": 0.01, "O": 0.33, "Hf": 0.01, "Sc": 0.0, "Ag": 0.64}, "lowest_empty_state_shares": {"Si": 0.0, "O": 0.39, "Hf": 0.61, "Sc": 0.0, "Ag": 0.0}, "threshold_shift_V": -0.123, "largest_force_left_eV_per_angstrom": 0.119, "dopants": {"Ag": {"effective_coordination_number": 2.17, "oxygen_bond_angstrom": 2.142, "share_of_its_oxygens_on_Si": 0.67, "share_of_its_oxygens_on_Hf": 0.33}, "Sc": {"effective_coordination_number": 4.81, "oxygen_bond_angstrom": 2.071, "share_of_its_oxygens_on_Si": 0.57, "share_of_its_oxygens_on_Hf": 0.52}}, "Si_O_Si_bridges": 40, "oxygens_on_one_Si": 16, "O_O_bonds": 0}, "structure_from_the_learned_potentials": {"cell_angstrom": [10.5, 10.5, 29.0], "elements": "Si O O Si Si Si Si O O Si Si O Si O O O O O O Si O O Si O O O O Si O Si O Si O O O O O O Si O O O Si O Si O Si Si O Si O Si Si O O Si O O O O O O O Si O Si O O O O O O O O O Hf Hf Hf O O O Hf O Hf O Hf O Hf Hf Hf O O O Hf O O Hf Hf O O Hf Hf O O O Hf O O Hf O O Hf O O O O O Hf Hf O O Hf O O Hf O O Hf Hf O O O O O O O O O O O Hf O O O O Sc O Sc O O Sc Sc O O O Sc Ag O O O Ag Sc", "tags": "000110000011010101110110011001011111011101001111100011011110010010101010121212222212222122112112112121211122111211212122112212222111211211211122111111111111111111", "positions_angstrom": [[0.76, 0.581, 6.106], [4.452, 4.374, 8.272], [8.65, 3.185, 6.995], [5.513, 0.576, 14.393], [9.811, 5.192, 10.59], [4.683, 7.5, 6.806], [5.706, 1.906, 6.199], [0.191, 9.733, 6.813], [2.17, 0.05, 5.454], [8.631, 1.666, 6.406], [7.083, 4.665, 11.598], [4.949, 8.405, 10.665], [9.533, 9.768, 7.956], [7.758, 9.357, 10.886], [4.379, 6.017, 6.193], [3.996, 6.09, 10.194], [1.183, 1.844, 7.032], [9.563, 0.627, 11.832], [0.268, 6.46, 10.258], [6.429, 8.834, 10.082], [5.341, 3.475, 5.934], [5.901, 10.153, 9.257], [7.364, 2.516, 13.528], [3.704, 10.429, 7.709], [3.813, 7.754, 8.162], [1.58, 2.082, 11.166], [2.632, 7.12, 17.468], [9.352, 4.511, 7.599], [2.787, 3.875, 6.295], [2.944, 6.46, 15.962], [4.206, 8.718, 5.815], [6.987, 8.698, 15.124], [10.029, 9.996, 9.461], [0.022, 4.407, 11.81], [6.491, 9.785, 14.041], [1.416, 7.11, 12.68], [7.197, 1.58, 5.656], [6.187, 5.197, 12.793], [4.617, 4.653, 9.86], [8.336, 5.605, 11.142], [8.646, 0.603, 7.649], [3.691, 3.671, 10.752], [1.56, 3.396, 7.243], [2.054, 3.38, 8.788], [3.773, 7.628, 9.816], [5.985, 1.722, 13.311], [0.975, 7.605, 11.162], [2.679, 2.598, 10.092], [2.308, 8.113, 10.374], [7.62, 7.162, 7.954], [9.89, 1.242, 5.413], [4.726, 0.668, 8.739], [1.117, 7.961, 14.087], [3.985, 0.215, 14.117], [8.622, 8.436, 7.951], [9.349, 9.826, 10.938], [6.937, 7.384, 9.431], [3.717, 1.346, 9.79], [7.834, 3.221, 12.105], [9.582, 4.357, 9.195], [0.354, 4.46, 6.964], [10.303, 8.648, 11.542], [4.675, 0.869, 5.479], [4.265, 4.461, 6.648], [8.558, 9.014, 15.539], [3.661, 10.243, 6.084], [6.169, 4.433, 10.269], [8.454, 5.859, 7.37], [0.186, 3.118, 14.087], [5.608, 1.663, 7.816], [5.947, 8.686, 16.322], [6.298, 7.531, 7.067], [7.172, 5.326, 16.593], [6.478, 1.467, 23.585], [7.262, 7.13, 14.657], [5.04, 1.466, 22.059], [5.744, 1.422, 17.863], [10.296, 4.961, 22.055], [6.152, 10.214, 21.772], [8.923, 4.96, 23.523], [3.626, 6.721, 21.58], [10.29, 1.465, 22.056], [9.878, 3.248, 17.77], [5.038, 8.467, 22.065], [3.624, 10.219, 21.576], [7.625, 10.214, 23.157], [8.884, 3.205, 21.572], [3.593, 6.685, 19.429], [7.628, 6.713, 23.157], [7.629, 3.21, 23.155], [10.069, 9.946, 18.034], [9.706, 4.917, 15.701], [3.667, 8.471, 23.537], [8.774, 6.702, 16.095], [7.547, 5.135, 19.476], [8.878, 6.715, 21.572], [3.348, 10.25, 19.494], [8.738, 10.013, 19.503], [1.226, 8.466, 23.584], [10.05, 4.991, 19.864], [2.375, 6.715, 23.161], [8.776, 3.406, 19.452], [6.161, 3.214, 21.764], [9.745, 1.474, 19.758], [2.122, 1.413, 19.686], [3.277, 3.194, 19.366], [0.912, 3.213, 21.764], [6.484, 4.961, 23.585], [0.656, 1.384, 18.068], [2.273, 8.39, 19.7], [4.763, 8.518, 19.948], [2.377, 3.213, 23.158], [4.66, 3.256, 17.829], [1.99, 10.189, 17.794], [0.904, 6.715, 21.771], [8.563, 1.553, 14.101], [0.902, 10.216, 21.77], [8.803, 6.764, 19.439], [2.373, 10.216, 23.161], [8.919, 8.465, 23.527], [7.535, 8.407, 19.918], [6.123, 8.587, 18.32], [3.668, 1.466, 23.533], [3.634, 3.212, 21.576], [6.044, 4.78, 18.17], [6.153, 6.716, 21.773], [1.232, 4.963, 23.584], [10.289, 8.466, 22.057], [5.044, 4.963, 22.06], [10.379, 7.076, 14.682], [7.155, 2.856, 18.387], [10.135, 8.352, 19.924], [8.875, 10.216, 21.57], [4.736, 4.873, 19.934], [4.726, 1.493, 19.833], [6.479, 8.464, 23.587], [2.306, 5.071, 19.198], [4.659, 10.171, 17.995], [1.226, 1.469, 23.586], [7.185, 0.044, 18.414], [0.952, 8.431, 18.251], [1.908, 2.978, 17.771], [3.672, 4.964, 23.529], [8.918, 1.46, 23.53], [4.389, 5.874, 15.606], [6.143, 5.396, 14.763], [1.828, 5.251, 15.809], [0.907, 4.76, 17.715], [5.824, 1.17, 15.886], [7.349, 3.611, 14.716], [9.688, 10.479, 14.776], [0.529, 5.055, 14.19], [0.797, 9.524, 14.094], [5.238, 6.683, 18.237], [7.917, 7.505, 17.742], [10.318, 2.44, 12.223], [2.739, 0.986, 12.631], [2.468, 7.676, 14.959], [10.329, 1.242, 16.152], [10.298, 6.737, 17.744], [2.929, 10.288, 15.886], [9.266, 2.956, 15.629]]}, "structure_after_r2SCAN": {"cell_angstrom": [10.5, 10.5, 29.0], "elements": "Si O O Si Si Si Si O O Si Si O Si O O O O O O Si O O Si O O O O Si O Si O Si O O O O O O Si O O O Si O Si O Si Si O Si O Si Si O O Si O O O O O O O Si O Si O O O O O O O O O Hf Hf Hf O O O Hf O Hf O Hf O Hf Hf Hf O O O Hf O O Hf Hf O O Hf Hf O O O Hf O O Hf O O Hf O O O O O Hf Hf O O Hf O O Hf O O Hf Hf O O O O O O O O O O O Hf O O O O Sc O Sc O O Sc Sc O O O Sc Ag O O O Ag Sc", "tags": "000110000011010101110110011001011111011101001111100011011110010010101010121212222212222122112112112121211122111211212122112212222111211211211122111111111111111111", "positions_angstrom": [[0.76, 0.581, 6.106], [4.452, 4.374, 8.272], [8.65, 3.185, 6.995], [5.522, 0.335, 14.076], [9.832, 5.172, 10.572], [4.683, 7.5, 6.806], [5.706, 1.906, 6.199], [0.191, 9.733, 6.813], [2.17, 0.05, 5.454], [8.631, 1.666, 6.406], [7.11, 4.574, 11.473], [4.956, 8.417, 10.665], [9.533, 9.768, 7.956], [7.775, 9.345, 10.868], [4.379, 6.017, 6.193], [4.072, 6.093, 10.203], [1.183, 1.844, 7.032], [9.694, 0.374, 11.983], [0.343, 6.359, 10.141], [6.433, 8.834, 10.076], [5.341, 3.475, 5.934], [5.906, 10.145, 9.24], [7.305, 2.358, 13.338], [3.704, 10.429, 7.709], [3.813, 7.754, 8.162], [1.543, 2.046, 11.078], [2.646, 6.804, 17.263], [9.352, 4.511, 7.599], [2.787, 3.875, 6.295], [2.972, 6.148, 15.769], [4.206, 8.718, 5.815], [7.064, 8.508, 14.792], [10.024, 10.007, 9.47], [0.02, 4.373, 11.794], [6.492, 9.55, 13.699], [1.506, 6.941, 12.519], [7.197, 1.58, 5.656], [6.144, 5.046, 12.625], [4.639, 4.636, 9.851], [8.352, 5.572, 11.116], [8.646, 0.603, 7.649], [3.682, 3.683, 10.751], [1.56, 3.396, 7.243], [2.054, 3.38, 8.788], [3.806, 7.618, 9.806], [5.979, 1.515, 13.015], [1.024, 7.5, 11.058], [2.689, 2.596, 10.077], [2.322, 8.101, 10.301], [7.62, 7.162, 7.954], [9.89, 1.242, 5.413], [4.726, 0.668, 8.739], [1.248, 7.758, 13.944], [3.997, -0.042, 13.814], [8.622, 8.436, 7.951], [9.382, 9.698, 10.936], [6.937, 7.379, 9.43], [3.738, 1.358, 9.792], [7.859, 3.114, 11.951], [9.582, 4.357, 9.195], [0.354, 4.46, 6.964], [10.279, 8.448, 11.444], [4.675, 0.869, 5.479], [4.265, 4.461, 6.648], [8.628, 8.877, 15.147], [3.661, 10.243, 6.084], [6.213, 4.357, 10.134], [8.454, 5.859, 7.37], [0.23, 2.87, 13.892], [5.608, 1.663, 7.816], [6.051, 8.454, 16.018], [6.298, 7.531, 7.067], [7.228, 5.171, 16.375], [6.514, 1.176, 23.291], [7.346, 6.928, 14.367], [5.075, 1.175, 21.765], [5.778, 1.147, 17.553], [10.331, 4.67, 21.761], [6.188, 9.924, 21.478], [8.958, 4.669, 23.229], [3.662, 6.43, 21.286], [10.326, 1.174, 21.762], [9.906, 3.024, 17.474], [5.073, 8.176, 21.771], [3.66, 9.928, 21.283], [7.661, 9.923, 22.863], [8.92, 2.915, 21.278], [3.645, 6.414, 19.16], [7.664, 6.423, 22.864], [7.664, 2.92, 22.861], [10.109, 9.66, 17.749], [9.629, 4.708, 15.323], [3.702, 8.18, 23.243], [8.841, 6.521, 15.813], [7.582, 4.854, 19.184], [8.914, 6.425, 21.279], [3.387, 9.965, 19.205], [8.768, 9.723, 19.203], [1.262, 8.175, 23.29], [10.093, 4.698, 19.568], [2.411, 6.425, 22.868], [8.801, 3.126, 19.155], [6.197, 2.923, 21.47], [9.77, 1.194, 19.447], [2.163, 1.121, 19.405], [3.321, 2.892, 19.085], [0.947, 2.922, 21.47], [6.519, 4.671, 23.291], [0.685, 1.096, 17.76], [2.306, 8.118, 19.438], [4.797, 8.253, 19.659], [2.413, 2.922, 22.864], [4.692, 2.965, 17.545], [2.019, 9.903, 17.52], [0.94, 6.424, 21.477], [8.503, 1.423, 13.928], [0.938, 9.926, 21.477], [8.82, 6.489, 19.15], [2.409, 9.926, 22.867], [8.954, 8.175, 23.234], [7.551, 8.122, 19.651], [6.168, 8.329, 18.022], [3.704, 1.175, 23.24], [3.669, 2.921, 21.282], [6.072, 4.505, 17.88], [6.189, 6.426, 21.48], [1.267, 4.672, 23.29], [10.325, 8.175, 21.763], [5.08, 4.672, 21.766], [10.505, 6.894, 14.536], [7.209, 2.592, 18.035], [10.165, 8.063, 19.637], [8.91, 9.925, 21.276], [4.795, 4.586, 19.64], [4.776, 1.204, 19.541], [6.514, 8.174, 23.293], [2.36, 4.773, 18.99], [4.692, 9.895, 17.694], [1.261, 1.178, 23.292], [7.213, -0.211, 18.149], [0.983, 8.147, 17.992], [1.929, 2.708, 17.522], [3.707, 4.674, 23.235], [8.954, 1.17, 23.236], [4.42, 5.539, 15.499], [6.163, 5.225, 14.586], [1.833, 4.98, 15.59], [0.949, 4.504, 17.549], [5.844, 0.897, 15.576], [7.235, 3.417, 14.544], [9.767, 10.333, 14.353], [0.555, 4.836, 13.956], [0.961, 9.321, 13.938], [5.294, 6.429, 17.98], [8.026, 7.366, 17.462], [10.275, 2.347, 12.077], [2.634, 0.814, 12.494], [2.603, 7.4, 14.776], [10.342, 1.004, 15.868], [10.332, 6.436, 17.485], [3.011, 10.018, 15.625], [9.242, 2.741, 15.43]]}, "run_times": ["melt and quench of 2 cells with the learned potential PET-MAD, 64 runs (162 atoms): 1,986 to 4,595 s each on 4 vCPUs (AMD EPYC, Intel Xeon).", "r²SCAN relaxation, 125 runs (162 atoms): 136 to 668 s each on 16 vCPUs (AMD EPYC, Intel Xeon).", "HSE06 single point, 4 runs (162 atoms): 524 to 683 s each on 16 vCPUs (AMD EPYC)."]}